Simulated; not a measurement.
{"formula": "Cs3NbF6", "space_group": "P-1", "property": "refractive index and optical absorption", "method": {"name": "r²SCAN by independent particles, moved to HSE06's gap, without excitons, local fields, phonons or spin–orbit coupling", "program": "dft", "known_error": "We have no test on magnets, and in our tests on 54 other crystals with direct gaps over 1.2 eV, it missed the refractive index measured below the gap by 3% on average."}, "notes": ["The onsets share the error of HSE06's gap. In our one test on a magnet of a 4d or 5d metal HSE06's gap was about 2 eV wider than the measured one, and in 44 magnetic insulators of 3d metals it missed by 0.7 eV on average.", "Coordinates of k are in the reciprocal axes of the conventional cell.", "The remaining notes are on the crystal's structure and ground state.", "r²SCAN can choose the wrong magnetic order, or give one to a crystal that really has none."], "caution": "Some of these results are doubtful; see the notes after them.", "structure": {"cell": {"a": 6.54, "b": 6.889, "c": 6.923, "alpha": 62.27, "beta": 61.72, "gamma": 58.48}, "sites": [["Cs", "1a", 0, 0, 0], ["Cs", "2i", 0.2335, 0.2613, 0.2666], ["Nb", "1h", 0.5, 0.5, 0.5], ["F", "2i", 0.2359, 0.7953, 0.3479], ["F", "2i", 0.3223, 0.6125, 0.7898], ["F", "2i", 0.305, 0.2674, 0.6618]], "relaxed_in": "r²SCAN", "starting_structure": "a calculated one from the Open Quantum Materials Database"}, "values": {"refractive_index_at_long_wavelengths": 1.53, "electronic_permittivity": 2.34, "refractive_index_at_589_nm": 1.54, "refractive_index_at_589_nm_by_polarisation": {"at 50° from b": 1.53, "at 29° from c": 1.54, "at 15° from a": 1.56}, "birefringence_at_long_wavelengths": 0.02, "birefringence_at_589_nm": 0.023, "abbe_number": null, "onset_of_direct_absorption_at_1_per_μm_eV": 4.25, "onset_above_band_gap_eV": 1.87, "onset_of_direct_absorption_at_10_per_μm_eV": 8.57, "direct_absorption_at_589_nm_per_μm": 0, "efficiency_of_an_ideal_solar_cell_0.5_μm_thick_by_direct_absorption_percent": 1.2}, "ground_state": {"method": "r²SCAN", "program": "dft", "energy_above_hull_meV_per_atom": 40, "magnetic_order": "ferromagnetic", "kind_of_order_is_decided_in_this_method": false}, "notes_on_the_results": {"notes": ["Every transition is moved up by 1.49 eV, which makes the least direct gap 2.38 eV, as in HSE06. That is also its band gap.", "The transition across r²SCAN's least direct gap, at the zone-boundary point k = (0.5, 0.5, 0), is forbidden or nearly so: its Kane energy 2|p|²/m is under 0.01 eV. No transition at that point up to 3.0 eV higher has a mean Kane energy of 1 eV.", "Direct absorption that is under 1 per μm, but can still matter in a thick piece, begins at the least direct gap of 2.38 eV.", "Some polarisation reaches 1 per μm at 4.09 eV, and at 4.52 eV all of them do, a spread of 0.43 eV. The first polarisation lies at 47° from b and the last nearly perpendicular to the bc plane, 80° apart. In between, the strongest absorption falls back to 1.5 per μm, at 4.48 eV.", "Up to 9 eV, the mean ε₂, smoothed by 0.1 eV, has peaks of 0.24 at 5.1 eV and 0.78 at 8.7 eV.", "The mean index rises by 0.0008 from 656 to 486 nm, for an Abbe number of 658.6, which doesn't count, since the crystal absorbs at or near those wavelengths.", "Sunlight (AM1.5G) offers 7.8 mA/cm² above the band gap of 2.38 eV, of which a film 500 nm thick on a mirror, with no reflection at its front, absorbs 0.7. With only the radiative loss of a perfect absorber with that gap, a film's efficiency would be 1.2%. That is as uncertain as the absorption near the edge.", "The shift exceeds the gap that it corrects, so the strength of the absorption near the edge is uncertain. Where that absorption is strong, the index is uncertain too, even at long wavelengths. In a magnet one shift for all transitions is crude, and those within an ion's own shell, which colour many such crystals, are missing.", "The remaining notes are on the crystal's structure and ground state.", "The magnetic order is undecided, since the lowest states are too close to rank with confidence.", "Without a U, the gap in r²SCAN of a compound with moments on an open d shell can be several times too narrow."]}, "run_times": {"this_property": ["HSE06 single point with band energies (10 atoms, 36 k-points, bands at 6 k-points, spin-polarised): 33 s on 16 vCPUs (Intel Xeon).", "r²SCAN single point with independent-particle optics (10 atoms, 180 k-points, 90-point k-mesh for the optics, 90 bands, k·p interpolation between the k-points, spin-polarised): 52 s on 16 vCPUs (Intel Xeon).", "r²SCAN single point with independent-particle optics (10 atoms, 180 k-points, 1 k-point for the optics, 20 empty bands, spin-polarised): 37 s on 16 vCPUs (Intel Xeon).", "Together these used 33 vCPU-minutes."]}}